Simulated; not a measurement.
{"formula": "Bi2Se2S", "space_group": "Pnma", "property": "point defect", "of": {"defect": "Se on S's site"}, "method": {"name": "HSE06 supercell at one k-point, with the atoms held where r²SCAN+rVV10 left them after a search in PBEsol, and corrected for its size", "program": "VASP 6.6.1, with our DFT code for the band gap and the permittivities, and pydefect 0.10.1 for the correction"}, "notes": ["Charges from +2 to −2 were calculated, in a supercell of 60 atoms whose images lie 11.4 Å apart. There, at one mean-value k-point, away from Γ, VASP relaxed 16 defect structures with PBEsol, and then, with r²SCAN+rVV10, the best at each charge that the defect held. A relaxation stops, often at its first step in the second functional, once it is predicted to gain under 4 meV more in the first or 8 meV in the second, and that gain is counted. One that runs out of steps may have up to 50 meV left. The size correction (after Kumagai and Oba) uses a static permittivity of 21 to 110 by axis.", "An electron that might trap itself beside it wasn't sought. Only the nearest neighbours are listed, so longer bonds may be left out.", "The remaining notes are on the crystal's structure and ground state.", "Without spin–orbit coupling, the gap in r²SCAN+rVV10 of a compound of Pb, Bi or Po can be far wider than the real one, as it is in PbTe and Bi₂Te₃.", "With spin–orbit coupling a gap in r²SCAN+rVV10 is usually too narrow, so it needn't be nearer the real one than the gap without."], "caution": "Some of these results are doubtful; see the notes after them.", "structure": {"cell": {"a": 11.651, "b": 4.084, "c": 11.366}, "sites": [["Bi", "4c", 0.0131, 0.25, 0.1656], ["Bi", "4c", 0.3387, 0.25, 0.9627], ["Se", "4c", 0.0526, 0.25, 0.6337], ["Se", "4c", 0.2217, 0.25, 0.2994], ["S", "4c", 0.3815, 0.25, 0.5546]], "relaxed_in": "r²SCAN+rVV10", "starting_structure": "a calculated one from the Materials Project"}, "values": {"host_band_gap_eV": 1.54, "stable_charges": null, "transition_levels": [{"charges": "+2/0", "above_valence_band_eV": null, "below_conduction_band_eV": null}]}, "ground_state": {"method": "r²SCAN+rVV10", "program": "our DFT code", "energy_above_hull_meV_per_atom": 9, "magnetic_order": "none"}, "notes_on_the_results": {"notes": ["VASP then ran HSE06 on two of the defect's structures and on the perfect cell, with the atoms held. Those are the states that were stable in r²SCAN or might become so, and the hybrid hasn't tested any other charge. The valence-band top is the perfect cell's highest level, moved by r²SCAN's step from its k-point to the true top, and the gap of 1.5 eV is HSE06's by our DFT code. These values leave out spin–orbit coupling, which narrows the ground state's gap by 0.47 eV.", "As the Fermi level rises through the gap, the defect's charge seems to go from +2 to 0. (+2/0) isn't settled: at a charge of +1, its electron might trap itself in so polar a crystal, and no distortion that would trap it was calculated. Whatever that state's energy, the charges +2 and 0 cross 0.36 eV above the valence-band top and 1.17 eV below the conduction-band bottom. The charge of 0 may not be stable at all, since the state at a charge of +1 may lie lower. No negative state was found to be stable in the gap.", "Counting from the valence-band top, the study from r²SCAN+rVV10's energies, in the same gap, has (+2/0) unsettled at 0.24 eV.", "At a charge of 0, it has 5 Bi at 2.81 to 3.40 Å and 1 Se at 3.43 Å, where S had 5 Bi at 2.70 to 3.44 Å and 1 Se at 3.45 Å. At a charge of +2, it has 1 S at 2.27 Å and 1 Bi at 2.84 Å, where S had 3 Bi at 2.70 to 2.93 Å (of which 2 Bi are now 3.04 to 3.14 Å away), and lies 0.6 Å off the site, and one S atom has moved 0.8 Å towards the defect's site.", "The remaining notes are on the crystal's structure and ground state.", "The crystal lies 9 meV per atom above another structure of this formula, one built by analogy with a form of Bi₂Te₂S, in space group R-3m.", "The ground state's band edges weren't searched for again with spin–orbit coupling, so its gap with that may be too wide."], "on_the_method": {"known_error": "This sort of defect wasn't checked systematically, but donors' levels deeper than 0.1 eV were 0.3 eV from measured ones on average, and anion vacancies' 0.5 eV."}}, "run_times": {"this_property": ["Our DFT code, r²SCAN single point, 2 runs (20 atoms): 18 s (20 k-points) and 24 s (84 k-points) on 4 vCPUs.", "Our DFT code, r²SCAN single point with band energies, 3 runs (20 atoms, 20 k-points): from 26 s (bands at 24 k-points) to 33 s (bands at 18 k-points) on 4 vCPUs (Intel Xeon), summing to 91 s.", "Our DFT code, HSE06 single point with band energies (20 atoms, 32 k-points, bands at 4 k-points): 3.4 min on 32 vCPUs (AMD EPYC).", "Our DFT code, r²SCAN single point with band energies (20 atoms, 63 k-points, bands at 4 k-points): 36 s on 4 vCPUs (AMD EPYC).", "Our DFT code, r²SCAN DFPT Γ-point phonons, permittivity and Born charges with their ground state (20 atoms, 40 k-points, further k-points of its own for the field's response): 3.8 min on 16 vCPUs (AMD EPYC).", "pydefect, finite-size charge corrections, 15 runs: 2 to 4 s each on 4 vCPUs, summing to 53 s.", "Its runs, timed or not, include those on the perfect crystal, and the semilocal search for the defect's structures."]}}